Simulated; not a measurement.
{"material": "amorphous SiO₂/largely crystalline HfO₂ with an oxide layer of 50% Dy and 50% Po", "family": "dipole layers between amorphous silica and largely crystalline hafnia", "design": {"dopant": "Dy", "codopant": "Po", "share": 50}, "added_cations_1e14_per_cm2": {"Dy": 3.63, "Po": 3.63}, "method": "Learned potentials made this structure. NEP89 quenched the two films, and PET-MAD relaxed them, and then, with every mass set to 25 u, melted the middle of the stack at 5000 K, held it at 3200 K for 4.5 ps, cooled it to 1400 K in 9 ps and then to 100 K, and relaxed it. r²SCAN in our DFT code at 500 eV (PAW, Γ point, dipole correction) then relaxed it for up to 12 steps, towards 0.12 eV/Å. Atoms tagged 0 stayed where the potentials put them, and those tagged 2 moved as one body. The undoped stacks' and crystalline oxides' values were calculated beforehand in our DFT code, with the same PAW files. A threshold shift is the vacuum step of a blank, which is the same stack with a layer of HfO₂, less this stack's. The learned potential is poor for open 4f shells, so it melted Y in place of Dy, and only the DFT relaxation tells the two apart. There Dy is trivalent, with its 4f electrons held in the core, so their levels are left out of the gap.", "check_against_measurements": "This method missed its check: for six elements, differences between mean shifts were 0.32 V off, where 0.25 was allowed and predicting no change gives 0.44. That supports a large change's direction, and not its size. The other quantities are unchecked. Measured with Dy alone, in other stacks: about −0.25 V from a 1 nm cap, of which an unknown share reached the interface (Van Elshocht et al., Journal of Vacuum Science and Technology B 27, 209, 2009). No measured shift was compared for Po.", "limits": "There is no silicon channel, gate metal or fixed charge, and the layer was put at the interface by hand. The potentials have no explicit long-range electrostatics. PET-MAD's energies favour large dipoles more than r²SCAN's do, so it probably exaggerates differences between layers. The slab's free faces can set its gap. The melt's height is fixed by an assumed volume for each oxide, which the added thickness mostly repeats.", "note": "This is one small glass. Its step scatters from glass to glass by 0.6 to 1.2 V, depending on the layer, so only the mean of many is a prediction. A state's shares are as our DFT code divides it among the atoms, and another division would give other shares.", "caution": "Some of these results are doubtful; see the notes after them.", "zero_of_the_shifts": "The blank only adds HfO₂ to HfO₂, which should shift nothing, yet its vacuum step lies 0.26 ± 0.05 V from that of the stack with no layer, for an unknown cause. So the zero of these shifts is unsure by about that much, and those from the blank were mostly more negative than the measured ones.", "threshold_shift_of_all_cells_V": {"mean": -0.681, "standard_error": 0.073, "cells": 126, "mean_from_the_stack_with_no_layer": -0.402}, "r2SCAN": {"vacuum_step_hafnia_less_silica_eV": -1.913, "slab_gap_eV": 2.837, "highest_filled_state_shares": {"Si": 0.03, "O": 0.95, "Hf": 0.0, "Po": 0.0, "Dy": 0.01}, "lowest_empty_state_shares": {"Si": 0.0, "O": 0.44, "Hf": 0.03, "Po": 0.51, "Dy": 0.01}, "threshold_shift_V": 0.369, "largest_force_left_eV_per_angstrom": 0.107, "dopants": {"Dy": {"effective_coordination_number": 5.19, "oxygen_bond_angstrom": 2.249, "share_of_its_oxygens_on_Si": 0.65, "share_of_its_oxygens_on_Hf": 0.25}, "Po": {"effective_coordination_number": 3.54, "oxygen_bond_angstrom": 2.087, "share_of_its_oxygens_on_Si": 0.25, "share_of_its_oxygens_on_Hf": 0.58}}, "Si_O_Si_bridges": 40, "oxygens_on_one_Si": 16, "O_O_bonds": 0}, "structure_from_the_learned_potentials": {"cell_angstrom": [10.5, 10.5, 29.0], "elements": "Si O Si Si Si O O O O Si O O Si O O O O O Si O O Si O O Si Si O Si O Si O O O O Si O O Si O Si O O O Si Si O Si Si Si O Si O O O Si O O O O O O O O Si O O O O O Si O O Hf O Hf O O O O O O Hf O O O Hf Hf O Hf O O Hf Hf Hf O O Hf O Hf O O Hf Hf Hf O Hf O O O Hf O O Hf Hf Hf O O O O O O Hf O O Hf O O O O O O O O O O Hf O O Hf Hf O O O O O O O Po Po O O O O Dy Dy Po O Po O Dy O O O O Dy O", "tags": "0000100111000100000111001101100111011011100001101100001110011011110010002212121222122121222221112111211221222211221221211221112222211111121111111111111111111111111111", "positions_angstrom": [[8.664, 9.329, 6.185], [10.185, 8.838, 6.124], [7.684, 6.596, 6.038], [7.259, 2.282, 8.464], [10.381, 6.468, 13.702], [2.057, 10.131, 6.106], [5.978, 1.662, 7.67], [2.467, 5.726, 11.091], [6.569, 7.221, 13.475], [2.775, 2.349, 9.07], [9.453, 3.037, 5.191], [3.985, 9.291, 7.581], [4.941, 5.082, 6.211], [9.888, 9.964, 9.765], [10.035, 4.465, 7.44], [1.264, 8.725, 8.17], [8.048, 9.364, 7.705], [1.68, 3.224, 8.237], [7.469, 8.053, 8.504], [5.992, 9.766, 12.521], [3.593, 7.402, 9.563], [5.025, 10.486, 11.435], [6.226, 5.941, 5.695], [8.746, 0.332, 5.575], [5.235, 4.353, 9.143], [3.898, 6.411, 10.809], [8.416, 2.32, 7.349], [9.09, 0.76, 10.446], [4.1, 3.228, 9.252], [5.539, 1.998, 6.124], [4.389, 0.881, 5.854], [1.094, 0.892, 12.688], [0.515, 7.58, 10.448], [7.784, 1.234, 9.574], [3.386, 0.126, 6.895], [5.539, 1.503, 11.43], [0.382, 4.975, 9.845], [2.026, 5.938, 6.059], [8.478, 0.236, 11.884], [4.996, 7.261, 13.602], [6.725, 3.692, 9.096], [6.88, 1.986, 5.202], [7.811, 8.13, 5.437], [4.512, 8.522, 8.882], [0.859, 4.606, 8.354], [10.034, 2.027, 10.608], [2.101, 0.549, 11.512], [1.22, 8.806, 6.548], [2.148, 3.265, 15.485], [5.062, 5.349, 10.423], [9.922, 4.499, 5.811], [8.8, 5.603, 5.416], [1.813, 5.718, 7.66], [5.887, 7.891, 8.364], [0.899, 6.085, 10.902], [2.344, 1.89, 10.579], [4.308, 7.209, 12.139], [4.932, 5.23, 7.815], [3.539, 5.602, 5.593], [1.846, 9.805, 10.51], [3.756, 3.293, 15.664], [0.9, 5.006, 5.295], [4.842, 9.656, 10.052], [0.707, 9.027, 9.676], [7.831, 8.008, 10.054], [1.169, 7.076, 14.387], [4.967, 3.49, 5.9], [1.839, 7.519, 5.806], [3.528, 0.056, 12.229], [8.409, 1.913, 5.778], [7.998, 6.759, 7.652], [3.024, 1.074, 8.139], [6.361, 5.256, 22.283], [7.473, 3.507, 21.992], [5.006, 10.354, 19.618], [10.194, 0.004, 21.795], [3.153, 3.221, 18.716], [7.803, 1.758, 23.806], [8.659, 1.575, 19.971], [4.994, 1.754, 23.758], [10.193, 3.5, 21.791], [3.697, 0.004, 23.382], [7.959, 0.513, 15.057], [2.225, 0.003, 21.99], [7.474, 0.009, 21.993], [9.866, 4.38, 16.628], [1.109, 1.754, 22.272], [3.73, 5.463, 19.756], [1.111, 8.754, 22.274], [2.552, 8.755, 23.804], [2.552, 1.756, 23.798], [8.949, 3.504, 23.38], [1.111, 5.253, 22.273], [9.607, 3.292, 19.778], [0.579, 0.032, 18.044], [3.75, 5.676, 17.127], [6.362, 8.758, 22.281], [8.537, 3.129, 13.079], [10.064, 6.904, 19.571], [0.541, 3.573, 18.294], [4.945, 0.007, 21.799], [5.135, 4.623, 16.039], [2.203, 5.127, 18.468], [8.948, 0.006, 23.381], [7.805, 5.255, 23.809], [1.798, 1.79, 18.398], [10.246, 1.755, 23.751], [4.995, 5.255, 23.757], [2.223, 7.004, 21.991], [6.358, 1.757, 22.282], [3.12, 0.387, 18.945], [5.83, 3.926, 17.885], [3.697, 7.003, 23.383], [3.695, 3.504, 23.382], [2.084, 9.031, 18.44], [10.192, 7.003, 21.791], [4.995, 8.754, 23.754], [1.504, 7.105, 17.98], [2.552, 5.254, 23.803], [5.34, 0.655, 15.126], [5.646, 1.77, 20.044], [8.951, 7.004, 23.382], [7.805, 8.76, 23.808], [0.752, 1.75, 20.129], [4.889, 3.648, 19.668], [1.487, 4.591, 16.312], [4.944, 7.004, 21.798], [10.247, 5.252, 23.748], [4.944, 3.504, 21.799], [2.224, 3.506, 21.986], [10.247, 8.749, 23.75], [8.533, 3.526, 18.001], [0.932, 8.802, 20.1], [8.813, 5.274, 19.985], [6.116, 8.77, 20.229], [9.708, 10.398, 19.675], [0.994, 5.43, 20.11], [7.473, 7.008, 21.998], [7.486, 5.296, 18.342], [5.117, 7.024, 19.631], [1.612, 3.297, 14.01], [4.523, 6.035, 14.602], [6.239, 5.183, 20.142], [3.828, 8.497, 19.181], [8.963, 8.589, 19.49], [1.769, 1.845, 16.314], [4.162, 8.45, 14.45], [7.63, 4.83, 13.919], [6.816, 1.25, 16.732], [8.656, 0.399, 17.525], [2.69, 9.257, 16.423], [9.285, 7.523, 13.28], [9.726, 5.258, 14.681], [6.931, 1.451, 13.056], [2.722, 7.037, 15.762], [3.507, 10.389, 14.773], [0.211, 5.573, 12.303], [9.927, 0.55, 15.905], [7.378, 5.024, 16.025], [0.194, 2.951, 12.396], [6.157, 3.45, 14.399], [6.278, 6.83, 18.075], [9.688, 2.511, 15.784], [5.89, 10.371, 17.828], [7.812, 8.55, 12.091], [9.426, 6.061, 17.713]]}, "structure_after_r2SCAN": {"cell_angstrom": [10.5, 10.5, 29.0], "elements": "Si O Si Si Si O O O O Si O O Si O O O O O Si O O Si O O Si Si O Si O Si O O O O Si O O Si O Si O O O Si Si O Si Si Si O Si O O O Si O O O O O O O O Si O O O O O Si O O Hf O Hf O O O O O O Hf O O O Hf Hf O Hf O O Hf Hf Hf O O Hf O Hf O O Hf Hf Hf O Hf O O O Hf O O Hf Hf Hf O O O O O O Hf O O Hf O O O O O O O O O O Hf O O Hf Hf O O O O O O O Po Po O O O O Dy Dy Po O Po O Dy O O O O Dy O", "tags": "0000100111000100000111001101100111011011100001101100001110011011110010002212121222122121222221112111211221222211221221211221112222211111121111111111111111111111111111", "positions_angstrom": [[8.664, 9.329, 6.185], [10.185, 8.838, 6.124], [7.684, 6.596, 6.038], [7.259, 2.282, 8.464], [10.524, 6.597, 13.59], [2.057, 10.131, 6.106], [5.978, 1.662, 7.67], [2.487, 5.779, 11.122], [6.762, 7.243, 13.22], [2.784, 2.359, 9.052], [9.453, 3.037, 5.191], [3.985, 9.291, 7.581], [4.941, 5.082, 6.211], [9.895, 9.958, 9.741], [10.035, 4.465, 7.44], [1.264, 8.725, 8.17], [8.048, 9.364, 7.705], [1.68, 3.224, 8.237], [7.469, 8.053, 8.504], [6.099, 9.839, 12.419], [3.575, 7.388, 9.506], [5.089, 10.525, 11.354], [6.226, 5.941, 5.695], [8.746, 0.332, 5.575], [5.241, 4.351, 9.13], [3.918, 6.43, 10.763], [8.416, 2.32, 7.349], [9.171, 0.814, 10.365], [4.113, 3.223, 9.238], [5.539, 1.998, 6.124], [4.389, 0.881, 5.854], [1.123, 0.894, 12.675], [0.529, 7.609, 10.417], [7.809, 1.249, 9.572], [3.386, 0.126, 6.895], [5.568, 1.545, 11.297], [0.422, 4.966, 9.854], [2.026, 5.938, 6.059], [8.616, 0.37, 11.846], [5.195, 7.348, 13.404], [6.738, 3.699, 9.092], [6.88, 1.986, 5.202], [7.811, 8.13, 5.437], [4.512, 8.522, 8.882], [0.859, 4.606, 8.354], [10.16, 2.046, 10.417], [2.135, 0.565, 11.492], [1.22, 8.806, 6.548], [2.391, 3.282, 15.131], [5.063, 5.339, 10.418], [9.922, 4.499, 5.811], [8.8, 5.603, 5.416], [1.813, 5.718, 7.66], [5.887, 7.891, 8.364], [0.932, 6.126, 10.856], [2.368, 1.916, 10.578], [4.4, 7.327, 12.002], [4.932, 5.23, 7.815], [3.539, 5.602, 5.593], [1.862, 9.825, 10.499], [3.991, 3.307, 15.325], [0.9, 5.006, 5.295], [4.836, 9.662, 10.021], [0.728, 9.05, 9.657], [7.868, 8.015, 10.045], [1.438, 7.082, 14.101], [4.967, 3.49, 5.9], [1.839, 7.519, 5.806], [3.593, 0.092, 12.176], [8.409, 1.913, 5.778], [7.998, 6.759, 7.652], [3.024, 1.074, 8.139], [6.565, 5.198, 21.91], [7.676, 3.448, 21.619], [5.202, 10.287, 19.264], [10.398, -0.054, 21.422], [3.362, 3.164, 18.351], [8.007, 1.699, 23.433], [8.861, 1.532, 19.606], [5.198, 1.695, 23.385], [10.397, 3.441, 21.417], [3.9, -0.055, 23.008], [8.1, 0.534, 14.767], [2.428, -0.056, 21.616], [7.678, -0.05, 21.62], [10.103, 4.338, 16.299], [1.313, 1.695, 21.898], [3.935, 5.392, 19.431], [1.315, 8.695, 21.901], [2.756, 8.696, 23.431], [2.756, 1.698, 23.424], [9.152, 3.445, 23.006], [1.315, 5.194, 21.9], [9.821, 3.237, 19.425], [0.796, -0.006, 17.669], [3.968, 5.672, 16.846], [6.566, 8.699, 21.908], [8.697, 3.218, 12.848], [10.268, 6.859, 19.212], [0.751, 3.502, 17.936], [5.149, -0.052, 21.425], [5.343, 4.645, 15.723], [2.423, 5.076, 18.137], [9.152, -0.052, 23.008], [8.009, 5.196, 23.435], [2.005, 1.736, 18.018], [10.45, 1.696, 23.378], [5.199, 5.197, 23.384], [2.427, 6.945, 21.617], [6.562, 1.698, 21.909], [3.325, 0.345, 18.605], [6.038, 3.837, 17.527], [3.901, 6.944, 23.009], [3.898, 3.445, 23.008], [2.277, 8.999, 18.119], [10.395, 6.944, 21.418], [5.199, 8.695, 23.381], [1.717, 7.069, 17.632], [2.756, 5.195, 23.43], [5.521, 0.812, 14.938], [5.858, 1.709, 19.663], [9.155, 6.946, 23.009], [8.009, 8.702, 23.435], [0.953, 1.691, 19.752], [5.09, 3.585, 19.308], [1.717, 4.569, 15.992], [5.148, 6.946, 21.425], [10.45, 5.193, 23.374], [5.148, 3.446, 21.426], [2.428, 3.447, 21.613], [10.451, 8.691, 23.377], [8.74, 3.472, 17.626], [1.124, 8.753, 19.752], [9.016, 5.221, 19.629], [6.315, 8.696, 19.853], [9.921, 10.36, 19.3], [1.189, 5.372, 19.747], [7.677, 6.949, 21.625], [7.693, 5.242, 17.99], [5.315, 6.966, 19.252], [1.885, 3.385, 13.649], [4.722, 6.098, 14.36], [6.447, 5.124, 19.765], [4.044, 8.445, 18.79], [9.174, 8.548, 19.121], [2.029, 1.829, 15.925], [4.461, 8.533, 14.319], [7.806, 4.923, 13.607], [7.046, 1.26, 16.501], [8.908, 0.406, 17.172], [2.847, 9.286, 16.126], [9.49, 7.76, 13.305], [9.88, 5.376, 14.522], [7.007, 1.588, 12.892], [2.963, 7.073, 15.502], [3.727, 10.449, 14.587], [0.156, 5.66, 12.203], [10.074, 0.551, 15.482], [7.544, 4.994, 15.694], [0.322, 3.014, 12.197], [6.29, 3.601, 13.985], [6.469, 6.753, 17.686], [9.947, 2.51, 15.338], [6.126, 10.334, 17.487], [8.002, 8.692, 12.024], [9.633, 6.019, 17.37]]}, "notes_on_the_results": {"known_limit": "Where our DFT code holds a lanthanide's 4f shell in the core, it uses pslibrary's PAW files with an added f projector. That projector was set by agreement with VASP, so a repeat in VASP isn't wholly independent. "}, "run_times": ["melt and quench of 2 cells with the learned potential PET-MAD, 64 runs (166 atoms): 2,064 to 7,037 s each on 4 vCPUs (AMD EPYC, Intel Xeon).", "r²SCAN relaxation in our DFT code, 128 runs (166 atoms): 518 to 2,985 s each on 16 vCPUs (AMD EPYC, Intel Xeon).", "HSE06 single point in our DFT code, 4 runs (166 atoms): 875 to 1,582 s each on 16 vCPUs (AMD EPYC, Intel Xeon)."]}